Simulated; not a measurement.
{"formula": "Cs3RbTl2F9", "space_group": "P-3m1", "property": "relaxed structure and formation energy", "method": {"name": "r²SCAN", "program": "our DFT code", "known_error": "On oxides and halides in our tests, it missed measured formation enthalpies by 0.07 eV per atom and volumes by 1% on average. Its competing phases and elements may have used any of our builds. Put on one zero, their energies agreed within 0.13 meV per atom in nine of ten, but about one magnetic run in fifty ended in another state."}, "notes": ["A learned potential took the relaxation's first steps, and DFT finished it. No distortion of lower symmetry was looked for, except any that an order of spins or orbitals brings, so the crystal may be unstable against one.", "The values with spin–orbit coupling rest on a further run, with no atom moved. All the others leave it out. In our tests on six compounds, our DFT code and VASP differed by 0.01 eV per atom on average in the coupling's effect on the formation energy.", "The hull is built from a list of measured and predicted phases of these elements, in the same method. Most of those were relaxed by a learned potential and then loosely by DFT, which in a few left the potential's cell as it was.", "Without spin–orbit coupling, which lowers free atoms of Tl, Pb, Bi and Po, the cohesive energy is too high.", "The states at the Fermi level are averaged over about 0.1 eV.", "A label such as Cs1 counts that element's sites, in the structure's order.", "The formation energy is relative to bcc Cs, bcc Rb, hcp Tl and F₂ molecules.", "Our list of phases has no other structure of this formula, so none was compared."], "caution": "Some of these results are doubtful; see the notes after them.", "values": {"formation_energy_eV_per_atom": -2.526, "energy_above_hull_meV_per_atom": 66, "cohesive_energy_eV_per_atom": 3.52, "band_gap_eV": 0.0, "states_at_fermi_level_per_eV_per_atom": 0.12, "unenhanced_sommerfeld_coefficient_mJ_per_K2_per_mol_of_atoms": 0.28, "density_g_per_cm3": 5.46, "volume_Å3_per_atom": 21.56, "magnetic_order": "none", "formation_energy_with_spin_orbit_eV_per_atom": -2.508, "band_gap_with_spin_orbit_eV": 0.0, "states_at_fermi_level_with_spin_orbit_per_eV_per_atom": 0.12, "dimensions_of_bonding": 3, "is_polar": false, "nearest_neighbours_Å": {"Tl–F": 2.2, "Rb–F": 2.63, "Cs–F": 3.3}, "neighbours": {"Cs1": "12 F (6 at 3.30 and 6 at 3.36 Å) [CsF₁₂ cuboctahedron]", "Cs2": "12 F (3 at 3.36, 6 at 3.38 and 3 at 3.46 Å) [CsF₁₂ cuboctahedron]", "Rb": "6 F at 2.63 Å [RbF₆ octahedron]", "Tl": "6 F (3 at 2.20 and 3 at 2.31 Å) [TlF₆ octahedron]", "F1": "2 Tl at 2.31 Å (180° apart) and 4 Cs (2 at 3.36 and 2 at 3.46 Å)", "F2": "1 Tl at 2.20 Å, 1 Rb at 2.63 Å and 4 Cs (1 at 3.30, 1 at 3.36 and 2 at 3.38 Å)"}, "lowest_mixture_of_other_formulas": [{"formula": "Cs2RbTlF6", "space_group": "P2_1/c", "share_of_atoms": 0.667, "formation_energy_eV_per_atom": -2.664, "structure_is_from": "OQMD"}, {"formula": "CsTlF3", "space_group": "R-3", "share_of_atoms": 0.333, "formation_energy_eV_per_atom": -2.446, "structure_is_from": "OQMD"}], "energy_above_that_mixture_meV_per_atom": 66}, "structure": {"cell": {"a": 6.722, "c": 8.262}, "sites": [["Cs", "1a", 0, 0, 0], ["Cs", "2d", "1/3", "2/3", 0.347], ["Rb", "1b", 0, 0, 0.5], ["Tl", "2d", "1/3", "2/3", 0.8493], ["F", "3e", 0.5, 0, 0], ["F", "6i", 0.1808, 0.8192, 0.6918]], "relaxed_in": "r²SCAN", "before_relaxation": {"source": "a calculated one from the Alexandria database", "space_group": "P-3m1", "cell": {"a": 6.832, "c": 8.407}, "sites": [["Cs", "1a", 0, 0, 0], ["Cs", "2d", "1/3", "2/3", 0.3455], ["Rb", "1b", 0, 0, 0.5], ["Tl", "2d", "1/3", "2/3", 0.8477], ["F", "3e", 0.5, 0, 0], ["F", "6i", 0.1804, 0.8196, 0.6916]]}}, "notes_on_the_results": {"notes": ["Through its 6 F, Tl shares corners with 3 Tl (Tl–F–Tl 180°). That count leaves out Cs and Rb.", "No moments survive from a start with parallel spins.", "Its Fermi level lies about 0.9 eV above a gap of about 2.6 eV, with 1 electron between them for every 15 atoms.", "In our runs, under 1% of the halogen-rich crystals that began from a measured structure were metals without moments. So the real crystal may distort, split its valences or take moments, and have a gap, though HSE06 seldom opened one in such a metal's own structure."]}, "run_times": {"relaxation_and_ground_state": ["The learned potential PET-MAD, first guess at the structure, which DFT may not use (15 atoms): 12 s on 4 vCPUs (AMD EPYC).", "Our DFT code, r²SCAN single point, 3 runs (15 atoms): from 17 s (72 k-points, light settings) to 26 s (72 k-points, spin-polarised, light settings) on 4 vCPUs (Intel Xeon), summing to 65 s.", "Our DFT code, r²SCAN single point (15 atoms, 288 k-points): 9 s on 16 vCPUs (Intel Xeon).", "Our DFT code, r²SCAN relaxation (15 atoms, 144 k-points, 5 steps): 14 s on 16 vCPUs (Intel Xeon).", "Our DFT code, r²SCAN single point with band energies (15 atoms, 144 k-points, bands at 104 k-points): 8 s on 16 vCPUs (AMD EPYC).", "Our DFT code, r²SCAN single point with density of states (15 atoms, 72 k-points, 576-point k-mesh for the density of states): 18 s on 16 vCPUs (Intel Xeon).", "Our DFT code, r²SCAN+SOC single point with density of states (15 atoms, 72 k-points, 576-point k-mesh for the density of states): 24 s on 16 vCPUs (Intel Xeon).", "Together these used 25 vCPU-minutes."]}}